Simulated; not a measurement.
{"material": "amorphous Hf₇₇Al₂₃ oxide", "nominal_atomic_percent": {"Al": 7.97, "Hf": 26.69, "O": 65.34}, "how_its_cells_were_made": "The learned potential PET-MAD-S 1.6 cooled 6 melts of about 100 atoms (starting temperature 4200 to 4500 K) at 91 to 98 K/ps, with its pressure corrected to DFT's, to 45% of their starting temperature, and then to 300 K in a few ps. VASP, in r²SCAN+rVV10 without spin, then relaxed each glass's atoms and volume at 0 K. Springs kept the hot anions from pairing. So fast a quench leaves more disorder than a real glass has, and the composition may really crystallise or unmix.", "cell": "Number 4 of 6. One cell's values scatter about the glass's.", "atoms_in_the_cell": {"Al": 8, "Hf": 27, "O": 66}, "structure": {"method": "A learned potential's quench, last relaxed in r²SCAN+rVV10 by our DFT code.", "cubic_cell_side_angstrom": 10.559, "positions_angstrom": {"Al": [[1.24, 7.59, 1.92], [0.28, 0.88, 5.92], [7.8, 4.86, 4.22], [5.07, 6.48, 8.62], [1.31, 9.07, 7.95], [6.67, 6.99, 5.45], [5.26, 4.19, 2.32], [5.94, 1.25, 2.06]], "Hf": [[8.41, 0.25, 3.48], [6.38, 9.06, 0.4], [2.8, 2.59, 3.72], [9.83, 7.93, 5.24], [10.14, 9.87, 0.68], [2.85, 5.12, 1.05], [10.55, 1.17, 8.88], [5.86, 0.83, 5.51], [10.41, 4.22, 2.45], [5.13, 9.22, 7.56], [4.9, 4.04, 6.21], [0.06, 6.51, 9.55], [7.64, 5.2, 0.8], [2.16, 4.24, 8.56], [7.96, 2.03, 0.02], [8.38, 9.24, 7.82], [5.28, 3.86, 9.55], [8.19, 2.42, 7.16], [2.31, 1.75, 0.64], [1.31, 10.11, 3.43], [4.57, 8.96, 3.57], [2.98, 8.8, 10.3], [0.17, 4.34, 6.05], [7.89, 5.86, 8.12], [8.63, 7.65, 2.49], [2.39, 5.98, 4.33], [3.15, 1.12, 8.08]], "O": [[3.68, 4.73, 3.13], [9.26, 2.62, 9.0], [0.64, 9.8, 9.44], [1.41, 4.08, 4.31], [6.48, 5.92, 9.67], [8.92, 5.23, 9.71], [6.43, 5.2, 5.32], [2.63, 8.13, 3.67], [1.33, 0.44, 7.29], [8.22, 9.48, 1.54], [10.09, 2.42, 6.25], [5.71, 7.58, 4.11], [4.71, 8.07, 9.48], [1.22, 5.0, 10.34], [7.9, 1.18, 5.12], [4.87, 5.17, 0.91], [2.7, 0.86, 2.5], [6.73, 9.28, 8.98], [3.09, 9.45, 7.99], [1.53, 1.24, 4.65], [6.41, 2.67, 6.27], [6.85, 9.79, 6.52], [0.06, 8.16, 3.22], [9.25, 5.78, 1.96], [0.59, 6.36, 5.27], [4.64, 9.05, 1.43], [5.86, 4.88, 7.78], [3.45, 3.33, 10.5], [6.2, 0.54, 0.47], [1.31, 5.85, 2.44], [1.71, 7.65, 9.05], [3.31, 0.39, 10.01], [1.73, 3.29, 1.9], [8.91, 7.56, 8.92], [3.72, 5.47, 9.09], [1.71, 2.3, 9.12], [4.43, 9.76, 5.42], [10.46, 9.98, 4.99], [6.87, 4.65, 2.77], [8.11, 7.43, 6.56], [4.75, 2.49, 2.44], [3.55, 5.51, 5.81], [9.37, 4.04, 4.17], [4.02, 3.08, 7.98], [10.46, 8.53, 7.06], [1.6, 9.37, 1.41], [8.66, 4.43, 6.89], [2.69, 7.15, 0.89], [8.27, 8.92, 4.1], [5.59, 7.29, 7.06], [1.81, 3.49, 6.77], [6.54, 3.44, 0.57], [7.67, 1.6, 2.18], [9.13, 3.44, 1.11], [4.97, 0.7, 7.44], [5.93, 0.11, 3.46], [6.81, 2.51, 8.88], [4.23, 2.35, 5.11], [0.41, 1.23, 0.38], [0.51, 5.38, 7.86], [10.23, 0.29, 2.56], [10.33, 7.74, 0.74], [9.25, 0.45, 7.36], [8.85, 0.18, 9.9], [8.32, 6.56, 4.28], [7.12, 7.22, 1.24]]}}, "density": {"method": "The volume that VASP's r²SCAN+rVV10 gave after the learned potential's quench.", "known_error": "It was 4% from the measured density (root mean square) in 45 oxide glasses and dense films.", "g_per_cm3": 8.59}, "thermal_conductivity": {"method": "Calculated by the harmonic theory of Allen and Feldman, in r²SCAN+rVV10 without spin, by our plane-wave PAW DFT code. That relaxed the cell's atoms again at its volume, to 0.003 eV/Å, and found its force constants by perturbation theory, at 500 eV and Γ. They were interpolated to 4×4×4 wavevectors, with the long-ranged forces of the Born charges. A mode's diffusivity sums its couplings to the others by the heat flux, and we gave that sum's delta function a Gaussian's standard deviation of 1.2 meV, which is four spacings of the lower half of the modes. The modes have Bose–Einstein statistics, and the structure is frozen at every temperature. Anharmonicity, the long free paths of sound waves, any electrons' heat and a film's interfaces are left out.", "known_error": "It usually reads low, and it failed its check on films. For about 55 bulk oxide glasses at room temperature, it gave a median 0.8 of the measured value, and 0.65 to 1.1 for eight in ten. About a quarter of those were measured as diffusivities, which we multiplied by our own heat capacities. For 19 oxide and nitride films the median was 0.8 too, but that range was 0.5 to 1.6, and it predicted the changes between one laboratory's films no better than assuming none. In–Zn and In–Ga–Zn oxides read 0.45 to 0.75, and no oxide of Hf or Zr could be checked. Other temperatures are nearly unchecked, and the cold values can be much lower still, as Si₃N₄'s was at 100 K.", "at_300_k_w_per_m_k": 0.871, "along_x_y_and_z_at_300_k_w_per_m_k": [0.865, 0.866, 0.883], "by_temperature_w_per_m_k": {"100 K": 0.394, "150 K": 0.564, "200 K": 0.698, "250 K": 0.799, "300 K": 0.871, "400 K": 0.964, "500 K": 1.02, "600 K": 1.05}}, "dielectric_response": {"method": "Perturbation theory in r²SCAN+rVV10 by our DFT code, on a shifted 2×2×2 mesh, with the ions' part from the harmonic modes at Γ. One soft mode can dominate that part in a cell.", "known_error": "These weren't themselves checked against measurements. In 356 oxide cells both constants were a median 2% above those of a method in VASP, whose static constant erred by about 25% against measured oxides. That one was 1.6 to 1.8 times too high for five of nine films with much La or Zr, and only 0.4 to 0.6 of the four highest measured constants, those of Nb₂O₅, SrTa₂O₆, LaLuO₃ and a bismuth borate.", "electronic_dielectric_constant": 4.19, "static_dielectric_constant": 21.9, "mean_born_charges_e": {"Al": 3.02, "Hf": 4.88, "O": -2.36}}, "run_times": ["r²SCAN+rVV10 relaxation, perturbation theory with a field and Allen–Feldman sums in our DFT code (101 atoms): 723 s on 16 vCPUs (AMD EPYC)."]}